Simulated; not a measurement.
{"formula": "CaCd3(CO3)4", "space_group": "R32", "property": "effective masses", "method": {"name": "r²SCAN without spin–orbit coupling or phonons, as the bare bands' conductivity masses, averaged over each edge's carriers at 300 K", "program": "The DFT code and BoltzTraP2 26.3.1", "known_error": "In our tests against HSE06 with spin–orbit coupling, r²SCAN's mean masses were 8% off for the electrons of 12 semiconductors and 13% off for the holes of nine, which were mostly too light."}, "notes": ["A carrier's mass is the harmonic mean over directions.", "The distance to the next band is the least at one k-point, among the states within 0.1 eV of the edge.", "Coordinates of k are in the reciprocal axes of the conventional cell.", "The remaining notes are on the crystal's structure and ground state.", "The gap in r²SCAN is typically 20 to 30% too narrow, by our tests."], "values": {"electron_mass_mₑ": 0.69, "electron_masses_by_direction_mₑ": {"in the ab plane": 0.54, "along c": 1.5}, "electron_density_of_states_mass_mₑ": 0.75, "effective_density_of_conduction_states_at_300_K_per_cm3": 1.6e+19, "conduction_bottom_at": "Γ", "distance_to_the_next_conduction_band_eV": 1.88, "hole_mass_mₑ": 2.9, "hole_masses_by_direction_mₑ": {"in the ab plane": 2.4, "along c": 5.3}, "hole_density_of_states_mass_mₑ": 2.9, "effective_density_of_valence_states_at_300_K_per_cm3": 1.2e+20, "valence_top_at": "zone-boundary point k = (0, 1, 0.5)", "distance_to_the_next_valence_band_eV": 0.14}, "structure": {"cell": {"a": 9.971, "c": 8.374}, "sites": [["Ca", "3a", 0, 0, 0], ["Cd", "9d", 0.5226, 0, 0], ["C", "3b", 0, 0, 0.5], ["C", "9e", 0.4725, 0, 0.5], ["O", "9e", 0.601, 0, 0.5], ["O", "9e", 0.8714, 0, 0.5], ["O", "18f", 0.0114, 0.2029, 0.8303]], "relaxed_in": "r²SCAN", "starting_structure": "a calculated one from the Alexandria database"}, "ground_state": {"method": "r²SCAN", "program": "dft", "energy_above_hull_meV_per_atom": 26, "magnetic_order": "none"}, "run_times": {"this_property": ["r²SCAN single point with band energies (20 atoms, 54 k-points, bands at 38 k-points): 51 s on 4 vCPUs (Intel Xeon).", "r²SCAN single point with band energies, 4 runs (20 atoms, 54 k-points): from 16 s (bands at 64 k-points) to 51 s (bands at 320 k-points) on 16 vCPUs (Intel Xeon), summing to 2.6 min.", "BoltzTraP2, band interpolation and Boltzmann transport (20 atoms, 4 bands, 256 irreducible k-points): 3 s on 4 vCPUs (AMD EPYC).", "Together these used 45 vCPU-minutes."]}}